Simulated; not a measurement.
{"formula": "Cs4RbK3F8", "space_group": "R-3m", "property": "orbital make-up of the electronic states", "method": {"name": "r²SCAN, with Löwdin's projections of the states", "program": "our DFT code", "known_error": "In our tests on 61 crystals, our DFT code and VASP agreed within 0.05 eV on a centre and 1 point on a share nine times in ten, but another choice of orbitals often changes a share by 10 to 60% of itself, and typically moves a centre by 0.1 eV, or by 0.3 for an early metal's d and 0.7 for a metal's p."}, "notes": ["Our DFT code projects the states on free atoms' orbitals, made orthogonal by Löwdin's method, and our own script averages over energy, so counts and shares are approximate.", "A shell's centre is the mean energy of the middle 80% of its filled states, over all its element's atoms, and its marks are the means around their 10% and 90% points. Its count includes its share of the bonds, so a formally empty shell has one too.", "What a shell has below the lowest energy that is counted, as in the 2s bands of N, O and F, is left out, so its count can be short.", "Energies are from the valence-band top, and states are counted down to −12 eV, or −17 for Cs 5p, Rb 4p and K 3p. A shell may have gaps between its marks, so its centre is a mean and needn't be a level. Weight in a distant band can pull a mark far out, and the centre too.", "The shares of the highest filled and the lowest empty state are means over any states that are degenerate with them. Those within 0.3 eV can differ, since a flatter band nearby can outweigh that state.", "The empty d shell of Cs isn't projected on, so the other atoms' shares take in part of that weight.", "These states are calculated without spin–orbit coupling, which would split Cs 5p and Rb 4p.", "The remaining notes are on the crystal's structure and ground state.", "The gap of a halide in r²SCAN is typically 25 to 35% too narrow, by our tests."], "caution": "Some of these results are doubtful; see the notes after them.", "values": {"filled_shells": {"Cs 5p": {"electrons_per_atom": 5.9, "centre_eV": -5.38, "lower_mark_eV": -6.0, "upper_mark_eV": -4.5}, "Rb 4p": {"electrons_per_atom": 6.0, "centre_eV": -7.37, "lower_mark_eV": -7.5, "upper_mark_eV": -7.2}, "K 3p": {"electrons_per_atom": 6.0, "centre_eV": -10.13, "lower_mark_eV": -10.2, "upper_mark_eV": -10.0}, "F 2p": {"electrons_per_atom": 5.8, "centre_eV": -0.44, "lower_mark_eV": -0.7, "upper_mark_eV": -0.2}}, "shares_within_0.3_eV_of_the_valence_band_top_percent": {"F 2p": 94, "the rest": 6}, "shares_within_0.3_eV_of_the_conduction_band_bottom_percent": {"F 2p": 1, "the rest": 99}, "shares_of_the_highest_filled_state_percent": {"F 2p": 92, "the rest": 8}, "shares_of_the_lowest_empty_state_percent": {"the rest": 100}}, "structure": {"cell": {"a": 8.053, "c": 19.868}, "sites": [["Cs", "3a", 0, 0, 0], ["Cs", "9e", 0.5, 0, 0], ["Rb", "3b", 0, 0, 0.5], ["K", "9d", 0.5, 0, 0.5], ["F", "6c", 0, 0, 0.2403], ["F", "18h", 0.1633, 0.8367, 0.0923]], "relaxed_in": "r²SCAN", "starting_structure": "a calculated one from the Alexandria database"}, "ground_state": {"method": "r²SCAN", "program": "our DFT code", "energy_above_hull_meV_per_atom": 21, "magnetic_order": "none"}, "notes_on_the_results": {"notes": ["The highest energy at which Cs 5p holds most of the states is −4.75 eV, and the next band begins 3.85 eV above that. The highest energy at which Rb 4p holds most of the states is −7.30 eV, and the next band begins 1.05 eV above that. The highest energy at which K 3p holds most of the states is −10.00 eV, and the next band begins 2.45 eV above that.", "The rest of the states lies in shells that aren't named, such as most elements' outer s, or in no orbital, as between the atoms. At the conduction-band bottom it is so large that the named shells are a poor description. Most metals' empty p shells aren't projected on, so their neighbours' counts and shares take in part of that weight."]}, "run_times": {"this_property": ["Our DFT code, r²SCAN single point with density of states (16 atoms, 4×4×4 k-mesh, 9×9×9 k-mesh for the density of states): 35 s on 16 vCPUs (Intel Xeon)."]}}